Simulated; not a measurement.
{"subject": "Segregation of Zr in place of Cu to the (112)[1-10] symmetric tilt boundary of CuAl2 (θ phase)", "series": ["Guests in place of Cu at the (112)[1-10] symmetric tilt boundary of CuAl2 (θ phase), in which the guest changes", "Zr in place of Cu at the grain boundaries of CuAl2 (θ phase), in which the boundary changes"], "method": "Plane-wave PAW r²SCAN, at a cutoff of 450 eV, with no spin–orbit coupling, zero-point energy or entropy. The periodic cell has 138 sites and one guest for every 0.83 nm² of the boundary, 9.8 Å from its images. Its size is fixed, and its second boundary, whose atoms are held, is 12.1 Å away. The learned potential PET-MAD proposed forms at the boundary from 61 starts. r²SCAN relaxed 7 of those forms, mostly the likeliest to be lowest. The perfect crystal, in a cell of 96 sites, was searched likewise. Throughout, the perfect crystal included, the guest replaces one Cu atom. It may prefer another sort of site, which isn't compared here. A guest beside a vacancy wasn't tried, and a large one may lie lower there. Relaxations ran to 0.015 eV/Å, looser than the program's default, on 6 k-points with a Gaussian smearing of 0.25 eV. Each energy is a single point on 31 k-points, at a smearing of 0.15 eV, with a search for lower electronic states, extrapolated to no smearing. In those the program solves a few k-points and interpolates to the rest, which isn't its default, and the search's trials take a coarser mesh. The other cells' meshes are about as dense. The other methods are such single points on r²SCAN's lowest structures, scaled to their own volume of CuAl2: PBEsol (360 eV, lengths × 1.0011) and RPBE (360 eV, lengths × 1.0199). Neighbours are an element's atoms up to 1.25 times as far as its nearest. A Bader charge is left out where the program warned that the basins are ill-defined. A segregation energy is a form's energy less that of the guest's lowest form in the perfect crystal, so a negative one means that the boundary binds it. Whether the guest would dissolve or precipitate isn't tested.", "known_errors": "In our tests on 6 cases in conducting compounds, twice the area moved the lowest segregation energy by 0.03 eV on average (3% of the mean size, and at most 0.05 eV), and the change in the work of separation by 0.02 eV on average (2% of the mean size, and at most 0.03 eV). Harder searches on other potentials found a form over 0.05 eV lower, in the bulk or at the boundary, in 1 of 20 random cases, and on the faces in 1 of 20. The wider cells were of NiAl, RuAl and TiN, the searches were in those, ZrN and TaN, and neither had a silicide or an antisite.", "lab_check": "Too few measurements could be compared to pass or fail our segregation energies in conducting compounds. Against the only one, a loosely measured free energy in NiAl, r²SCAN bound the guest too strongly, by 438% of the measured size.", "clean_boundary": {"method": "r²SCAN", "crystal": "θ phase", "disorientation_deg": 59.03, "energy_J_m2": 0.232, "excess_volume_A": 0.06, "work_of_separation_J_m2": 2.27, "roomiest_hole_radius_A": 2.33, "roomiest_hole_radius_in_the_bulk_A": 1.85, "repeat_in_coincidence_cells": 2, "found_by": "A search of 14,672 trials on interatomic potentials, ranked by the learned PET-MAD, varied the grains' slide, the boundary's number of atoms and its repeat, at the crystal's composition. r²SCAN relaxed the lowest candidates, and this is the lowest of those that ended soundly, or the simplest that ties with it."}, "in_the_perfect_crystal": [{"form": "in place of Cu", "r²SCAN": {"site_without_the_guest": {"neighbours": "2 Cu at a mean 2.40 Å and 8 Al at a mean 2.56 Å", "Voronoi_volume_A3": 12.1}, "guest_off_that_site_A": 0.78, "guest_to_neighbours_A": {"Cu": [2.58, 2.58], "Al": [2.65, 2.65, 2.7, 2.7, 2.88, 2.88, 3.09, 3.09]}, "guest_Voronoi_volume_A3": 16.1, "largest_move_of_the_host_A": 0.73}}], "at_the_boundary": [{"form": "in place of Cu, on the plane", "such_places_per_nm2": 1.21, "r²SCAN": {"site_without_the_guest": {"neighbours": "7 Al at a mean 2.59 Å and 2 Cu at a mean 2.60 Å", "Voronoi_volume_A3": 13.8}, "guest_off_that_site_A": 0.52, "guest_to_neighbours_A": {"Cu": [2.62, 2.98, 3.02], "Al": [2.7, 2.8, 2.81, 2.85, 2.87, 2.88, 2.89, 2.9, 2.92, 3.27]}, "guest_Voronoi_volume_A3": 16.4, "largest_move_of_the_host_A": 0.58, "segregation_energy_eV": -2.01}}, {"form": "in place of Cu, on the plane (the roomiest site)", "such_places_per_nm2": 1.21, "r²SCAN": {"site_without_the_guest": {"neighbours": "9 Al at a mean 2.68 Å and 2 Cu at a mean 2.70 Å", "Voronoi_volume_A3": 13.9}, "guest_to_neighbours_A": {"Cu": [2.62, 2.93], "Al": [2.7, 2.79, 2.81, 2.85, 2.86, 2.87, 2.88, 2.9, 2.91, 3.26]}, "guest_Voronoi_volume_A3": 16.6, "largest_move_of_the_host_A": 0.42, "segregation_energy_eV": -1.63}}, {"form": "off its site, 0.3 Å from the plane, with one Cu site left empty 1.8 Å away", "such_places_per_nm2": 1.21, "r²SCAN": {"site_without_the_guest": {"neighbours": "7 Al at a mean 2.52 Å and 3 Cu at a mean 2.75 Å", "Voronoi_volume_A3": 13.1}, "guest_off_that_site_A": 1.79, "guest_to_neighbours_A": {"Al": [2.69, 2.72, 2.79, 2.85, 2.9, 2.91, 3.06, 3.19, 3.27], "Cu": [2.73, 3.14, 3.19, 3.2, 3.27]}, "guest_Voronoi_volume_A3": 17.7, "largest_move_of_the_host_A": 1.82, "segregation_energy_eV": -1.59}}, {"form": "in place of Cu, 0.4 Å from the plane", "such_places_per_nm2": 1.21, "r²SCAN": {"site_without_the_guest": {"neighbours": "8 Al at a mean 2.59 Å and 2 Cu at a mean 2.62 Å", "Voronoi_volume_A3": 13.1}, "guest_off_that_site_A": 1.29, "guest_to_neighbours_A": {"Al": [2.7, 2.73, 2.79, 2.83, 2.86, 3.09, 3.1, 3.13, 3.15, 3.18], "Cu": [2.89, 3.15, 3.2, 3.26]}, "guest_Voronoi_volume_A3": 18.0, "largest_move_of_the_host_A": 1.78, "segregation_energy_eV": -1.47}}, {"form": "in place of Cu, 1.7 Å from the plane", "such_places_per_nm2": 1.21, "r²SCAN": {"site_without_the_guest": {"neighbours": "8 Al at a mean 2.58 Å and 2 Cu at a mean 2.70 Å", "Voronoi_volume_A3": 13.3}, "guest_off_that_site_A": 0.92, "guest_to_neighbours_A": {"Al": [2.73, 2.75, 2.81, 2.84, 2.86, 2.86, 2.97, 3.12, 3.21, 3.24, 3.39], "Cu": [2.93, 3.48, 3.55, 3.57, 3.6]}, "guest_Voronoi_volume_A3": 18.3, "largest_move_of_the_host_A": 1.13, "guest_Bader_charge_e": 0.87, "segregation_energy_eV": -1.38}}, {"form": "in place of Cu, 1.8 Å from the plane (the tightest site)", "such_places_per_nm2": 1.21, "r²SCAN": {"site_without_the_guest": {"neighbours": "8 Al at a mean 2.55 Å and 2 Cu at a mean 2.48 Å", "Voronoi_volume_A3": 12.3}, "guest_off_that_site_A": 0.8, "guest_to_neighbours_A": {"Al": [2.65, 2.71, 2.73, 2.76, 2.81, 3.12, 3.13, 3.17, 3.25, 3.29], "Cu": [2.73, 2.99, 2.99, 3.27]}, "guest_Voronoi_volume_A3": 17.0, "largest_move_of_the_host_A": 0.89, "segregation_energy_eV": -1.0}}], "lowest_form": {"segregation_energy_eV": {"r²SCAN": -2.01, "PBEsol": -1.92, "RPBE": -1.68}, "agreement": "The methods agree on the sign. In r²SCAN, PBEsol and RPBE the boundary binds the guest. They span 0.33 eV, or 16% of the largest."}, "cohesion": {"method": "The cell is parted at the weakest cut that was found for the clean boundary (others may be as weak) by 13 Å of vacuum, with a dipole correction, and relaxed. The change in the work of separation is the guest's energy on the faces less that in its lowest form at the boundary (Rice and Wang's measure), so a positive one strengthens it and a negative one embrittles it. This is ideal brittle parting, with no plasticity, and it matters only as far as the guest gathers there. r²SCAN relaxed 3 of the potential's forms on the faces.", "lab_check": "Too few measurements could be compared to pass or fail our changes to cohesion in conducting compounds. r²SCAN had the right sign for 0 of 2 guests that mechanical tests find to strengthen NiAl's boundaries, or for 2 of 2 with the guest left where the cut finds it. No other compound was checked.", "doubts": ["Some of these results are doubtful; see the notes after them."], "with_the_guest_in_its_lowest_form_on_or_just_under_either_face": {"form": "in place of Cu, 1.6 Å beneath the outermost plane of a face that ends in Al, though open to the vacuum", "r²SCAN": {"site_without_the_guest": {"neighbours": "5 Al at a mean 2.45 Å and 2 Cu at a mean 2.58 Å"}, "guest_off_that_site_A": 1.44, "guest_to_neighbours_A": {"Al": [2.69, 2.7, 2.78, 2.84, 2.9, 3.1, 3.13], "Cu": [3.06, 3.08, 3.1, 3.11, 3.14, 3.16]}, "largest_move_of_the_host_A": 1.36, "change_in_work_function_eV": -0.14, "segregation_energy_eV": -2.33}, "change_in_work_of_separation_eV_per_guest": {"r²SCAN": -0.31, "PBEsol": -0.27, "RPBE": -0.08}, "at_this_coverage": {"r²SCAN": {"J_m2": -0.06, "percent_of_the_clean_work": -2.6}}, "agreement": "The methods agree on the sign. In r²SCAN, PBEsol and RPBE it lowers the work of separation of the boundary. They span 0.23 eV, or 74% of the largest."}, "with_the_guest_left_where_that_cut_finds_it": {"form": "in place of Cu, 0.2 Å beneath the outermost plane of a face that ends in Al", "r²SCAN": {"site_without_the_guest": {"neighbours": "6 Al at a mean 2.53 Å and 2 Cu at a mean 2.64 Å"}, "guest_off_that_site_A": 0.69, "guest_to_neighbours_A": {"Cu": [2.76, 2.77], "Al": [2.81, 2.85, 2.86, 2.88, 2.9, 3.02, 3.51]}, "largest_move_of_the_host_A": 2.39, "guest_Bader_charge_e": 1.13, "change_in_work_function_eV": -0.25, "segregation_energy_eV": -1.86}, "change_in_work_of_separation_eV_per_guest": {"r²SCAN": 0.15, "PBEsol": 0.18, "RPBE": 0.34}, "at_this_coverage": {"r²SCAN": {"J_m2": 0.03, "percent_of_the_clean_work": 1.3}}, "agreement": "The methods agree on the sign. In r²SCAN, PBEsol and RPBE it raises the work of this parting, which isn't the easiest. They span 0.19 eV, or 56% of the largest."}, "notes_on_the_results": {"doubts": ["A form that counts on the faces moves three or more of the host's atoms by over 0.6 Å in this narrow cell, so its energy may depend on the coverage. ", "So its faces are metastable, and the value of a guest that disturbs them is unsure by up to about 0.7 eV."]}}, "structure": {"about": "The lowest form at the boundary, relaxed in r²SCAN, in Å, from the guest outwards. The boundary is normal to z.", "cell": [[8.487, 4.875, 0.0], [0.0, 9.75, 0.0], [0.0, 0.0, 24.134]], "atoms": "Zr 0.00 0.00 0.00; Cu -0.63 -1.76 1.83; Al 1.05 0.89 -2.32; Al -0.63 -2.67 -0.53; Al -1.54 0.80 2.22; Al 1.73 2.10 0.87; Al -1.77 0.76 -2.13; Al 2.86 -0.21 -0.23; Al -0.38 2.74 -0.86; Al -2.73 -0.92 0.34; Al 1.58 -0.35 2.44; Cu 1.66 -1.67 -1.83; Cu -2.46 1.74 0.19; Al 1.68 -2.69 0.81; Cu -0.56 3.07 1.59; Cu -2.47 -1.73 -1.94; Al -0.36 -1.70 -3.36; Cu -0.52 -0.52 3.93; Cu 1.77 3.26 -1.99; Al 0.30 1.99 3.88; Cu 3.85 -1.63 1.52; Cu -2.55 3.15 -2.03; Cu 1.76 -0.50 -4.16; Al -2.71 -1.76 3.21; Al 3.92 2.08 -1.19; Al -4.24 0.86 1.76; Al -1.25 -4.10 1.92; Al 0.96 -4.08 -2.21; Al 3.85 -0.36 -2.77; Al -0.38 3.14 -3.56; Cu -2.51 -0.52 -4.10; Al 0.26 -2.92 3.88; Al -0.38 0.75 -4.82; Cu 0.43 4.89 0.12; Al -1.89 -4.21 -2.16; Al -2.65 3.15 3.11; Al 2.94 1.99 3.77; Cu 3.77 3.23 1.59; Cu 3.71 -0.48 3.73; Al 2.56 2.00 -4.21; Al 1.55 4.51 2.40; Al -2.68 0.81 4.58; Al 2.85 4.58 -0.26; Al 1.61 -0.54 5.24; Al 2.91 -2.85 3.77; Al 2.50 -2.88 -4.10; Al -3.32 1.94 -4.13; Cu -0.53 4.34 3.84; Al -3.98 -3.99 1.79; Cu -0.53 0.73 5.95; Al -3.28 -2.91 -4.13; Al -2.60 -5.53 0.18; Al -0.40 -4.04 -4.79; Cu 1.74 4.40 -4.16; Al -1.32 -1.71 5.96; Al 0.96 -1.73 -6.21; Cu 1.73 0.70 -6.26; Al 3.87 4.53 -2.77; Al -2.65 -4.12 4.50; Al -1.74 -1.75 -6.20; Cu -2.52 0.68 -6.19; Al 3.84 -0.56 -5.59; Al -1.30 3.17 5.93; Cu 3.65 4.42 3.78; Cu 3.72 0.72 5.85; Al 1.57 4.34 5.24; Al 1.60 1.99 6.54; Al 0.97 3.15 -6.24; Al -1.75 3.12 -6.22; Cu -0.54 -4.14 5.92; Cu -2.54 -5.40 -4.17; Al -4.02 -1.72 5.86; Al 1.59 -2.88 6.53; Al -0.40 0.59 -7.63; Al -2.65 0.67 7.35; Cu -2.51 -4.18 -6.21; Al 3.85 6.93 -1.19; Al 0.27 -0.50 8.00; Al 3.85 4.31 -5.57; Al 3.83 1.97 -6.88; Cu -0.51 1.97 8.01; Al 2.94 -0.55 7.94; Cu 1.73 5.59 -6.22; Cu -0.51 -2.92 8.01; Al 2.50 -0.57 -8.32; Cu 1.70 1.90 -8.35; Al -0.40 -4.29 -7.62; Al -2.65 -4.21 7.30; Cu -2.52 1.86 -8.28; Cu 3.70 5.60 5.87; Al -3.33 -0.61 -8.26; Cu 1.73 -2.96 -8.29; Cu 3.71 1.93 7.95; Al 0.25 4.38 8.00; Cu -2.53 -2.99 -8.26; Al -2.64 -1.68 8.63; Al -0.41 -1.77 -9.01; Al 2.92 4.31 7.93; Al -0.44 3.15 -9.00; Al -2.64 3.21 8.62; Al 1.61 1.78 9.32; Al 2.50 4.28 -8.31; Al -4.02 -6.58 5.86; Al 1.62 -2.98 9.33; Al -1.23 0.77 10.02; Cu -0.49 -1.64 10.11; Al 0.92 0.52 -10.28; Al -1.83 0.49 -10.23; Al 3.85 6.83 -6.87; Al -3.32 -5.49 -8.26; Al 3.81 1.82 -9.68; Cu -0.49 3.20 10.11; Al -4.05 0.58 9.85; Cu 1.67 -1.82 -10.51; Cu -2.53 -1.85 -10.43; Al -1.16 -4.07 10.09; Cu 3.80 -1.78 10.16; Cu 1.57 3.09 -10.53; Cu 3.71 6.81 7.94; Al 1.06 -4.26 -10.23; Al 1.59 -0.67 11.01; Cu -2.52 3.03 -10.43; Al -1.93 -4.29 -10.24; Cu 3.80 3.06 10.21; Al -4.02 -4.26 9.86; Al 3.77 -0.60 -11.02; Al 1.67 4.32 10.74; Al -2.53 -1.11 11.38; Al -0.51 2.06 -11.84; Al -0.39 -2.56 -11.78; Al 2.50 1.70 11.83; Al 3.86 6.60 -9.69; Cu -3.28 1.36 11.99; Al 3.74 4.19 -11.21; Al 2.70 -3.18 11.86; Cu -0.37 4.50 -11.87; Cu -3.56 -3.42 -12.05; Al -2.62 -5.93 11.38"}, "run_times": ["relaxations with the learned potential PET-MAD, which propose the guest's sites, 3 runs (96 to 138 atoms): 159 to 377 s each on 16 vCPUs (AMD EPYC).", "r²SCAN relaxation, 28 runs (96 to 138 atoms): 84 to 1,303 s each on 8 vCPUs (AMD EPYC, Intel Xeon).", "r²SCAN single point, with a search for lower electronic states, in the DFT code, 2 runs (96 atoms): 300 to 375 s each on 8 vCPUs (AMD EPYC).", "PBEsol stresses of the perfect crystal, for its lattice, in the DFT code (6 atoms): 51 s on 16 vCPUs (AMD EPYC).", "PBEsol single point, with a search for lower electronic states, in the DFT code, 2 runs (96 atoms): 158 to 276 s each on 8 vCPUs (AMD EPYC, Intel Xeon).", "RPBE stresses of the perfect crystal, for its lattice, in the DFT code (6 atoms): 49 s on 16 vCPUs (AMD EPYC).", "RPBE single point, with a search for lower electronic states, in the DFT code, 2 runs (96 atoms): 129 to 138 s each on 8 vCPUs (AMD EPYC).", "r²SCAN single point, with a search for lower electronic states, in the DFT code (138 atoms): 32 s on one H100.", "r²SCAN single point, with a search for lower electronic states, in the DFT code, 8 runs (138 atoms): 519 to 1,772 s each on 16 vCPUs (AMD EPYC 9755, Intel Xeon).", "PBEsol single point, with a search for lower electronic states, in the DFT code, 3 runs (138 atoms): 173 to 850 s each on 16 vCPUs (AMD EPYC, Intel Xeon).", "PBEsol single point, with a search for lower electronic states, in the DFT code (138 atoms): 16 s on one H100.", "RPBE single point, with a search for lower electronic states, in the DFT code, 3 runs (138 atoms): 209 to 276 s each on 16 vCPUs (AMD EPYC, Intel Xeon).", "RPBE single point, with a search for lower electronic states, in the DFT code (138 atoms): 16 s on one H200.", "r²SCAN single point, with a search for lower electronic states, in the DFT code (138 atoms): 51 s on one H200.", "PBEsol single point, with a search for lower electronic states, in the DFT code (138 atoms): 28 s on one H200.", "RPBE single point, with a search for lower electronic states, in the DFT code (138 atoms): 23 s on one H100."]}